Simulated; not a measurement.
{"formula": "C7H6Cl2O3S", "space_group": "P-1", "property": "relaxed structure and formation energy", "method": {"name": "r²SCAN+rVV10", "program": "dft", "known_error": "On molecular and organic crystals with hydrogen in our tests, none with a Hubbard U, it put 14 formation energies 0.1 eV per atom below their measured enthalpies, and made volumes 5% too small, on average. Its competing phases and elements may have used any of our builds. Put on one zero, their energies agreed within 0.13 meV per atom in nine of ten, but about one magnetic run in fifty ended in another state."}, "notes": ["The hull is built from a list of measured and predicted phases of these elements, in the same method. Most of those were relaxed by a learned potential and then loosely by DFT, which in a few left the potential's cell as it was.", "The formation energy leaves out zero-point energy, which matters with so much hydrogen.", "The cohesive energy is relative to free atoms, and not to free molecules.", "An organic compound can lie far above the hull and still keep, since its bonds change only over high barriers.", "The groups are judged by their atoms' distances, and leave out bonds to metals.", "A label such as C1 counts that element's sites, in the structure's order.", "The formation energy is relative to graphite, H₂ molecules, O₂ molecules, orthorhombic S₈ and Cl₂ molecules.", "Our list of phases has no other structure of this formula, so none was compared.", "In a crystal of molecules, the gap in r²SCAN+rVV10 was typically 35 to 45% narrower than by G₀W₀ in our tests."], "structure": {"cell": {"a": 6.084, "b": 8.031, "c": 10.243, "alpha": 74.56, "beta": 77.97, "gamma": 71.21}, "sites": [["C", "2i", 0.0438, 0.4912, 0.2312], ["C", "2i", 0.107, 0.622, 0.1015], ["C", "2i", 0.1101, 0.1696, 0.3598], ["C", "2i", 0.1256, 0.5915, 0.3159], ["C", "2i", 0.1531, 0.7408, 0.1835], ["C", "2i", 0.2026, 0.2989, 0.2414], ["C", "2i", 0.4442, 0.303, 0.2586], ["H", "2i", 0.0013, 0.3548, 0.6028], ["H", "2i", 0.1426, 0.5008, 0.7472], ["H", "2i", 0.192, 0.9286, 0.4669], ["H", "2i", 0.2126, 0.2511, 0.1489], ["H", "2i", 0.4455, 0.8294, 0.6998], ["H", "2i", 0.4648, 0.64, 0.838], ["O", "2i", 0.0921, 0.7907, 0.5816], ["O", "2i", 0.1362, 0.6264, 0.9819], ["O", "2i", 0.2639, 0.0136, 0.3908], ["S", "2i", 0.3874, 0.4429, 0.3823], ["Cl", "2i", 0.0875, 0.0608, 0.8149], ["Cl", "2i", 0.4218, 0.7937, 0.1289]], "relaxed_in": "r²SCAN+rVV10", "before_relaxation": {"source": "a measured one from the Crystallography Open Database", "space_group": "P-1", "cell": {"a": 6.099, "b": 8.119, "c": 10.537, "alpha": 73.87, "beta": 77.57, "gamma": 71.48}, "sites": [["C", "2i", 0.0452, 0.491, 0.2324], ["C", "2i", 0.1082, 0.6228, 0.1046], ["C", "2i", 0.1125, 0.1727, 0.361], ["C", "2i", 0.1214, 0.5939, 0.3134], ["C", "2i", 0.1473, 0.7425, 0.1837], ["C", "2i", 0.2059, 0.302, 0.2445], ["C", "2i", 0.4442, 0.3107, 0.2618], ["H", "2i", 0.0054, 0.3616, 0.6164], ["H", "2i", 0.1247, 0.5031, 0.7472], ["H", "2i", 0.204, 0.956, 0.45], ["H", "2i", 0.2209, 0.263, 0.1602], ["H", "2i", 0.4571, 0.8099, 0.7027], ["H", "2i", 0.4741, 0.637, 0.8244], ["O", "2i", 0.0868, 0.7912, 0.5816], ["O", "2i", 0.1387, 0.6277, 0.9884], ["O", "2i", 0.2669, 0.0184, 0.3907], ["S", "2i", 0.3825, 0.451, 0.3792], ["Cl", "2i", 0.0923, 0.0647, 0.8158], ["Cl", "2i", 0.4117, 0.8004, 0.1313]]}}, "values": {"formation_energy_eV_per_atom": -0.341, "energy_above_hull_meV_per_atom": 278, "cohesive_energy_eV_per_atom": 4.67, "band_gap_eV": 2.53, "gap_is_direct": false, "least_direct_gap_eV": 2.6, "density_g_per_cm3": 1.77, "volume_Å3_per_atom": 11.91, "magnetic_order": "none", "covalent_groups_of_non_metals_per_formula_unit": {"C7H6Cl2O3S": 1}, "dimensions_of_bonding": 0, "is_polar": false, "nearest_neighbours_Å": {"H–O": 1.02, "C–H": 1.09, "C–O": 1.19, "C–C": 1.51, "C–Cl": 1.76, "C–S": 1.79}, "neighbours": {"C1 and C6": "1 H at 1.09 to 1.10 Å and 3 C at 1.51 to 1.57 Å", "C2": "1 O at 1.19 Å and 2 C at 1.52 and 1.55 Å", "C3": "2 O at 1.23 and 1.30 Å (124° apart) and 1 C at 1.51 Å", "C4": "1 H at 1.09 Å, 2 C at 1.57 Å (C–C–C 90°) and 1 S at 1.79 Å", "C5": "2 C at 1.55 and 1.57 Å (88° apart) and 2 Cl at 1.76 and 1.78 Å", "C7": "2 H at 1.09 Å (109° apart), 1 C at 1.53 Å and 1 S at 1.82 Å (C–C–S 105°)", "H1, H2, H4, H5 and H6": "1 C at 1.09 to 1.10 Å", "H3": "1 O at 1.02 Å, facing 1 O at 1.56 Å (O–H···O 177°)", "O1 and O2": "1 C at 1.19 to 1.23 Å", "O3": "1 H at 1.02 Å and 1 C at 1.30 Å", "S": "2 C at 1.79 and 1.82 Å (93° apart)", "Cl1 and Cl2": "1 C at 1.76 to 1.78 Å"}, "lowest_mixture_of_other_formulas": [{"formula": "(H3O)Cl", "space_group": "R3m", "share_of_atoms": 0.526, "formation_energy_eV_per_atom": -0.969, "structure_is_from": "the Materials Project"}, {"formula": "C", "share_of_atoms": 0.342}, {"formula": "CO2", "space_group": "Pa-3", "share_of_atoms": 0.079, "formation_energy_eV_per_atom": -1.384, "structure_is_from": "the Materials Project"}, {"formula": "S", "share_of_atoms": 0.053}], "energy_above_that_mixture_meV_per_atom": 278}, "measured": ["Measured at 180 K: a = 6.099 Å, b = 8.119 Å, c = 10.537 Å, α = 73.87°, β = 77.57° and γ = 71.48° (Journal of Organic Chemistry, 2008; COD 4023685). The relaxed volume is 3.8% smaller. In the measured cell, the relaxed fractional coordinates put every atom but H within 0.08 Å of its measured place, and every H within 0.27 Å. A measured place of H is often rough, above all where it was found with X-rays, which hardly see H and put it too near the atom that it is bonded to.", "Measured: volume 12.39 Å³/atom (180 K, diffraction)."], "notes_on_the_results": {"notes": ["DFT reaches this structure both by itself and after a learned potential has taken the relaxation's first steps. No distortion of lower symmetry was looked for, except any that an order of spins or orbitals brings, so the crystal may be unstable against one.", "The strongest bonds, judged by their lengths, form separate C₇H₆O₃SCl₂ groups, and the shortest contact between those is H–O at 1.56 Å. Between atoms other than H it is O–O at 2.57 Å.", "No moments survive from a start with parallel spins.", "The band gap is indirect, from the zone-boundary point k = (0, 0.5, 0.5) to a point near k = (0.42, 0.23, 0.57). The least direct gap lies at a point near k = (0.21, 0.14, 0.57). Here k is in the reciprocal axes of the conventional cell."]}, "run_times": {"relaxation_and_ground_state": ["The learned potential PET-MAD, first guess at the structure, which DFT may not use (38 atoms): 32 s on 4 vCPUs (AMD EPYC).", "r²SCAN+rVV10 single point, 2 runs (38 atoms, 24 k-points, spin-polarised): 11 to 12 s each on 16 vCPUs (AMD EPYC).", "r²SCAN+rVV10 relaxation, 4 runs (38 atoms): from 18 s (90 k-points, 2 steps) to 33 s (24 k-points, 14 steps) on 16 vCPUs (AMD EPYC), summing to 91 s.", "r²SCAN+rVV10 single point with band energies, 3 runs (38 atoms, 24 k-points): from 6 s (bands at 15 k-points) to 18 s (bands at 92 k-points) on 16 vCPUs (AMD EPYC), summing to 38 s.", "Together these used 43 vCPU-minutes."]}}